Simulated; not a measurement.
{"formula": "K3UV2Se6", "space_group": "C2/m", "property": "relaxed structure and formation energy", "method": {"name": "r²SCAN+rVV10", "program": "dft", "known_error": "On compounds of Pa to Cm in our tests, with or without rVV10, it missed over 50 measured formation enthalpies by 0.07 to 0.08 eV per atom and 147 volumes by 2.2% on average. Its competing phases and elements may have used any of our builds. Put on one zero, their energies agreed within 0.13 meV per atom in nine of ten, but about one magnetic run in fifty ended in another state."}, "notes": ["A learned potential took the relaxation's first steps, and DFT finished it. No distortion of lower symmetry was looked for, except any that an order of spins or orbitals brings, so the crystal may be unstable against one.", "The values with spin–orbit coupling rest on a further run, with no atom moved and the spins started along c. All the others leave it out. With Pa to Cm we haven't tested the coupling's effect on the formation energy against measurement, and it can differ much between functionals and between programs.", "The hull is built from a list of measured and predicted phases of these elements, in the same method. Most of those were relaxed by a learned potential and then loosely by DFT, which in a few left the potential's cell as it was.", "In our tests the cohesive energies of 22 transition metals missed by 0.4 eV per atom on average, and a compound carries its elements' errors in proportion.", "In our tests the cohesive energies of Th to Cm missed by up to 1 eV per atom.", "A label such as K1 counts that element's sites, in the structure's order.", "The formation energy is relative to bcc K, α-U, bcc V and trigonal Se.", "Our list of phases has no other structure of this formula, so none was compared.", "A partly filled 5f shell has several states in r²SCAN, and a calculation can end in one that is up to 0.1 eV per atom above the lowest, with another gap and another ranking of the magnetic orders.", "The moments on uranium are the spins alone, without the orbital moment, which opposes the spin and is usually as large or larger. The real moments on uranium, and their order, may be quite different, or they may vanish.", "Uranium has no stable isotope, so this crystal is radioactive.", "r²SCAN+rVV10 can choose the wrong magnetic order, or give one to a crystal that really has none."], "caution": "Some of these results are doubtful; see the notes after them.", "structure": {"cell": {"a": 6.821, "b": 11.811, "c": 7.878, "beta": 106.83}, "sites": [["K", "2a", 0, 0, 0], ["K", "4g", 0, 0.3367, 0], ["U", "2d", 0, 0.5, 0.5], ["V", "4h", 0, 0.1669, 0.5], ["Se", "4i", 0.2144, 0, 0.6944], ["Se", "8j", 0.2404, 0.3249, 0.6956]], "relaxed_in": "r²SCAN+rVV10", "before_relaxation": {"source": "a calculated one from the Alexandria database", "space_group": "C2/m", "cell": {"a": 6.865, "b": 11.88, "c": 7.971, "beta": 106.72}, "sites": [["K", "2a", 0, 0, 0], ["K", "4g", 0, 0.3369, 0], ["U", "2d", 0, 0.5, 0.5], ["V", "4h", 0, 0.167, 0.5], ["Se", "4i", 0.2103, 0, 0.6907], ["Se", "8j", 0.2406, 0.3234, 0.6917]]}}, "values": {"formation_energy_eV_per_atom": -1.395, "energy_above_hull_meV_per_atom": 0, "cohesive_energy_eV_per_atom": 4.3, "band_gap_eV": 0.61, "gap_is_direct": false, "least_direct_gap_eV": 0.68, "density_g_per_cm3": 5.09, "volume_Å3_per_atom": 25.31, "magnetic_order": "ferromagnetic", "kind_of_order_is_decided_in_this_method": false, "net_moment_μB_per_formula_unit": 7.0, "formation_energy_with_spin_orbit_eV_per_atom": -1.398, "band_gap_with_spin_orbit_eV": 0.57, "dimensions_of_bonding": 3, "is_polar": false, "nearest_neighbours_Å": {"V–Se": 2.66, "U–Se": 2.8, "K–Se": 3.16}, "neighbours": {"K1": "6 Se (2 at 3.16 and 4 at 3.27 Å)", "K2": "6 Se (2 at 3.17, 2 at 3.25 and 2 at 3.28 Å)", "U": "6 Se (2 at 2.80 and 4 at 2.81 Å) [USe₆ octahedron, angles 85 to 95°]", "V": "6 Se at 2.66 Å [VSe₆ octahedron, angles 84 to 92°]", "Se1": "2 V at 2.66 Å, 1 U at 2.80 Å and 3 K (1 at 3.16 and 2 at 3.25 Å)", "Se2": "2 V at 2.66 Å, 1 U at 2.81 Å and 3 K (1 at 3.17, 1 at 3.27 and 1 at 3.28 Å)"}, "shortest_distances_of_other_pairs_Å": {"K–K": 3.86, "U–V": 3.93, "V–V": 3.93}, "lowest_mixture_of_other_formulas": [{"formula": "K2USe3", "space_group": "C2/m", "share_of_atoms": 0.5, "formation_energy_eV_per_atom": -1.606, "structure_is_by_analogy": true}, {"formula": "VSe", "space_group": "P6_3/mmc", "share_of_atoms": 0.278, "formation_energy_eV_per_atom": -1.064, "structure_is_from": "the Materials Project"}, {"formula": "K3VSe4", "space_group": "Pnma", "share_of_atoms": 0.222, "formation_energy_eV_per_atom": -1.254, "structure_is_from": "Alexandria"}], "energy_above_that_mixture_meV_per_atom": -17}, "notes_on_the_results": {"notes": ["Through its 6 Se, U shares edges with 6 V. Through its 6 Se, V shares edges with 3 U and 3 V. That count leaves out K.", "The magnetic order is undecided, since an order that lay near or below parallel spins in rougher runs has no final run on this structure.", "The band gap is indirect, from a point near k = (0, 0.42, 0.5) to a point near k = (0.4, 0.06, −0.12). Both edges of the gap belong to the majority spin. The least direct gap within one spin lies at a point near k = (0.38, 0.03, 0.02). r²SCAN puts the filled 5f levels of uranium too high and the empty ones too low, so the real gap may be much wider than r²SCAN's. Here k is in the reciprocal axes of the conventional cell.", "Spin–orbit coupling changes the gap by at most a third, and on average narrows the direct gaps by under a third of the least one, so the bands are taken not to be inverted by it."]}, "run_times": {"relaxation_and_ground_state": ["The learned potential PET-OMat, first guess at the structure, which DFT may not use (12 atoms): 7 s on 4 vCPUs (Intel Xeon).", "r²SCAN+rVV10 single point (12 atoms, 32 k-points, spin-polarised): 3.1 min on 4 vCPUs (Intel Xeon).", "r²SCAN+rVV10 single point, 10 runs (spin-polarised): from 50 s (24 atoms, 42 k-points, light settings) to 13 min (12 atoms, 192 k-points) on 16 vCPUs, summing to 38 min.", "r²SCAN+rVV10 relaxation, 5 runs (spin-polarised): from 4.1 min (12 atoms, 63 k-points, 7 steps) to 10 min (24 atoms, 36 k-points, 6 steps) on 16 vCPUs (Intel Xeon), summing to 43 min.", "r²SCAN+rVV10 single point (12 atoms, 63 k-points, light settings): 23 s on 4 vCPUs (Intel Xeon).", "r²SCAN+rVV10 single point, 18 runs (spin-polarised): from 15 s (12 atoms, 63 k-points, light settings) to 2.3 min (24 atoms, 96 k-points) on 16 vCPUs, summing to 16 min.", "r²SCAN+rVV10 single point with band energies, 3 runs (12 atoms, spin-polarised): from 18 s (48 k-points, bands at 21 k-points) to 87 s (144 k-points, bands at 197 k-points) on 16 vCPUs (Intel Xeon), summing to 3.0 min.", "r²SCAN+rVV10+SOC single point with band energies, 2 runs (12 atoms, 48 k-points): 95 s (with a search for the band edges over many further k-points) and 2.4 min (bands at 21 k-points) on 16 vCPUs (Intel Xeon).", "Together these used 28 vCPU-hours."]}}